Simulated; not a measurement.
{"formula": "LaYRu", "space_group": "P-62m", "property": "plasma frequency and Fermi velocity", "method": {"name": "r²SCAN", "program": "The DFT code and BoltzTraP2 26.3.1", "known_error": "In our tests on 28 metals, its plasma frequencies missed the measured ones by 13% in the median and were mostly too high, most of all in the magnets Fe and FeSn, at 1.7 and 2.6 times the measured."}, "notes": ["BoltzTraP2 interpolated the bands from 209 irreducible k-points. The sums over the Fermi surface are at 300 K, without spin–orbit coupling. The plasma frequency is Drude's, unscreened. All electrons are taken to have one mean free path λ, which isn't calculated. Correlations that make electrons heavier are left out."], "values": {"plasma_frequency_eV": 2.43, "rms_fermi_velocity_1e5_m_per_s": 2.75, "resistivity_times_mean_free_path_1e-16_ohm_m2": 26.6, "lowest_plasma_frequency_eV": 2.42, "highest_plasma_frequency_eV": 2.45, "resistivity_times_mean_free_path_along_best_axis_1e-16_ohm_m2": 25.1, "resistivity_times_mean_free_path_along_worst_axis_1e-16_ohm_m2": 30.2}, "structure": {"cell": {"a": 7.686, "c": 4.494}, "sites": [["La", "3f", 0.4146, 0, 0], ["Y", "3g", 0.7445, 0, 0.5], ["Ru", "1a", 0, 0, 0], ["Ru", "2d", "1/3", "2/3", 0.5]], "relaxed_in": "r²SCAN", "starting_structure": "a calculated one from the Alexandria database"}, "ground_state": {"method": "r²SCAN", "program": "dft", "energy_above_hull_meV_per_atom": 109, "magnetic_order": "none"}, "notes_on_the_results": {"notes": ["The plasma frequency is 2.42 eV in the ab plane and 2.45 along c, with a root mean square of 2.43. On their own k-mesh, these sums have 0.77 states per eV and atom at the Fermi level.", "The resistivity times λ is 25.1 × 10⁻¹⁶ Ω m² in the ab plane and 30.2 along c, with a harmonic mean of 26.6."]}, "run_times": {"this_property": ["r²SCAN single point with band energies (9 atoms, 225 k-points, bands at 42 k-points): 17 s on 4 vCPUs (Intel Xeon).", "r²SCAN single point with band energies, 4 runs (9 atoms, 225 k-points): from 12 s (bands at 96 k-points) to 84 s (bands at 320 k-points) on 16 vCPUs (Intel Xeon), summing to 2.5 min.", "BoltzTraP2, band interpolation and Boltzmann transport, 3 runs (9 atoms, 6 bands): from 3 s (96 irreducible k-points) to 4 s (209 irreducible k-points) on 4 vCPUs (AMD EPYC), summing to 11 s.", "Together these used 42 vCPU-minutes."]}}